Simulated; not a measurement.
{"formula": "FeCrN2", "space_group": "I-42d", "property": "optical response and colour of a metal", "method": {"name": "r²SCAN", "program": "dft", "known_error": "In our tests on 21 metals, its reflectance near 633 nm missed the measured one by 4 percentage points in the median, but by 19 to 28 in copper, TiN and AuAl₂, and in an earlier test by 38 in VN."}, "notes": ["The spectrum is that of independent particles, without local fields or spin–orbit coupling. The free electrons' damping isn't calculated, but taken as 0.1 eV. The transitions between bands are smeared by 0.1 eV, and their lifetimes, which would smooth peaks and dips, are left out.", "A reflectance is a flat surface's at normal incidence, and the colour is that of its mirror reflection in daylight. They and ε are means over polarisations. The film is free-standing and has that mean ε, and the sunlight is AM1.5G. The sphere is far smaller than the wavelength, and a value for a range is a mean over photon energy.", "These are the figures of the magnetic order that is given, and can change much with that order. The plasma energy and colour can be far off if the moments are false.", "The lowest plasmon is taken as the first energy at which ε₁ rises through zero with an ε₂ under 2, or under 5 if that zero is sharp. The strongest peak of energy loss can lie far higher. Over 8 eV ε₁ often grazes zero, so the plasmon can be many eV wide, and another zero could have counted. Its energy hasn't been tested against measurement.", "The remaining notes are on the crystal's structure and ground state.", "r²SCAN can give a metal moments that are too large, or that the real one lacks, and can choose the wrong order."], "structure": {"cell": {"a": 4.426, "c": 8.837}, "sites": [["Fe", "4a", 0, 0, 0], ["Cr", "4b", 0, 0, 0.5], ["N", "8d", 0.2719, 0.25, 0.125]], "relaxed_in": "r²SCAN", "starting_structure": "a calculated one from the Alexandria database"}, "values": {"unscreened_plasma_energy_of_free_electrons_eV": 2.33, "least_unscreened_plasma_energy_over_polarisations_eV": 2.11, "polarisation_of_plasmon_and_onset": "across c", "lowest_plasmon_eV": 10.32, "interband_onset_eV": null, "reflectance_percent": {"450 nm": 40, "550 nm": 40, "633 nm": 39, "650 nm": 38}, "permittivity_at_633_nm": {"ε1": 8.5, "ε2": 12}, "interband_ε2": {"0.5 eV": 41, "0.75 eV": 28, "1 eV": 15, "1.25 eV": 11, "1.5 eV": 10, "2 eV": 12, "3 eV": 10, "5 eV": 7.7}, "colour_CIELAB": {"L*": 70, "a*": -1, "b*": 1, "C*": 1}, "sunlight_absorbed_by_an_opaque_piece_percent": 57, "daylight_through_a_10_nm_film_percent": 34, "width_of_hyperbolic_range_eV": 0.0, "absorption_of_a_small_sphere_in_water_um2_per_um3": {"400 to 700 nm": 14, "700 to 1350 nm": 8.4}, "mean_interband_ε2_from_800_to_2500_nm": 19}, "ground_state": {"method": "r²SCAN", "program": "dft", "energy_above_hull_meV_per_atom": 71, "magnetic_order": "ferrimagnetic"}, "notes_on_the_results": {"notes": ["The free electrons' plasma energy is 2.33 eV (2.4 across c and 2.1 along c). The plasmon is given for light polarised across c, where the crystal conducts best. That polarisation's ε₁ first rises through zero at 1.14 eV, but with an ε₂ of 12 that is too damped to count as a plasmon. The lowest zero that is sharp, or has little loss, is the plasmon at 10.32 eV.", "Up to 8 eV, the mean ε₂ of the transitions between bands has a local peak of 12 at 2.2 eV. For light polarised across c, the ε₂ of the transitions between bands is already over 1 at 0.3 eV, the lowest energy that is looked at, so no onset is given. A clear window, in which it stays under 1 just above the plasmon, is looked for only where the plasmon lies under 5 eV.", "At 633 nm, depending on the polarisation, it reflects 38% across c and 42% along c, a contrast of 4 points.", "The absorption of a small sphere of it in water has no strong, clear peak between 0.5 and 5 eV, but rises to 50 μm² per μm³ by 5 eV. The sphere's plasmon needs ε₁ near −3.5 and a small ε₂.", "From 5.36 eV to 6.28 eV, ε₁ is negative for one polarisation and positive for another, and that is the widest of several such stretches. But to count as hyperbolic it has to be larger in size than ε₂ in both, and no such range is 0.05 eV wide. Within that stretch it comes nearest at 5.84 eV, where ε is −0.77 + 5.8i across c and 0.75 + 5.8i along c."]}, "run_times": {"this_property": ["r²SCAN single point with independent-particle optics (8 atoms, 1,024 k-points, 92 bands, k·p interpolation between the k-points, spin-polarised): 2.0 min on 4 vCPUs (AMD EPYC)."]}}